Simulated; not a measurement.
{"formula": "YCo4In", "space_group": "F-43m", "property": "magnetic ground state among collinear orders", "method": {"name": "r²SCAN", "program": "dft", "known_error": "On metals of V to Ni other than oxides and halides in our tests, it told rightly whether a magnet has a net moment or is an antiferromagnet in 82 of 96, made strong magnets' net moments 14% too large on average, and gave moments to 13 of 22 that have no magnetic order. Its competing phases and elements may have used any of our builds. Put on one zero, their energies agreed within 0.13 meV per atom in nine of ten, but about one magnetic run in fifty ended in another state."}, "notes": ["The moments are spins alone, and a site's is that within a sphere whose radius is about 0.4 of its atom's shortest bond.", "Moments that are too large can reverse the polarisation's sign, as they do in iron.", "r²SCAN puts the magnetic metals Cr, Fe and Co too low in energy beside many of their compounds, so one that has been made can seem unstable, most of all where that element is among its competing phases.", "In our tests r²SCAN made most magnetic metals' net moments too large, a few by over half. A weak moment can be several times too large, and even a large one may not be real."], "caution": "Some of these results are doubtful; see the notes after them.", "values": {"magnetic_order": "ferromagnetic", "kind_of_order_is_decided_in_this_method": true, "net_moment_μB_per_formula_unit": 6.48, "magnetisation_T": 0.85, "site_moments_μB": {"Y": -0.23, "Co": 1.86}, "spin_polarisation_at_fermi_level_percent": -54, "list_of_orders": [{"order": "parallel spins", "energy_meV_per_magnetic_atom": 0}, {"order": "spins opposed in none of the Co–Co pairs at 2.49 Å and half at 2.52 Å", "energy_meV_per_magnetic_atom": 45}, {"order": "spins opposed in none of the Co–Co pairs at 2.49 Å and 2/3 at 2.52 Å", "energy_meV_per_magnetic_atom": 65}, {"order": "spins opposed in half of the Co–Co pairs at 2.49 Å and none at 2.52 Å", "energy_meV_per_magnetic_atom": 108}]}, "structure": {"cell": {"a": 7.088}, "sites": [["Y", "4a", 0, 0, 0], ["Co", "16e", 0.6259, 0.6259, 0.6259], ["In", "4c", 0.25, 0.25, 0.25]], "relaxed_in": "r²SCAN", "starting_structure": "a calculated one from the Alexandria database"}, "ground_state": {"method": "r²SCAN", "program": "dft", "energy_above_hull_meV_per_atom": 115}, "notes_on_the_results": {"notes": ["By their coarse meshes of k-points, the list's energies can be several meV off.", "The polarisation is averaged over about 0.1 eV, and is negative since it favours the minority spin.", "This is the lowest state found from eight collinear starts. The list's distances and energies, per Co, are from rougher runs with fewer k-points, on the structure relaxed from parallel spins. With the two compared states relaxed and with the full k-points, the best other state lies 33 meV per Co higher. The list leaves out further states, from +156 up.", "The best other state, which lay at +45 meV per Co in the rougher runs, has relaxed into a structure that differs from the ground state's by a strain of up to 2.6% and shifts of up to 0.06 Å. A start with parallel spins that is relaxed from there reaches no clearly lower form."]}}